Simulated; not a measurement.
{"formula": "Nb6RhPd", "space_group": "Pm-3", "property": "surface energy and work function", "of": {"face": "(1 1 1)", "termination": "half a plane of Pd, with 3 Nb at 0.74 Å beneath it as cut"}, "method": {"name": "r²SCAN on a slab", "program": "dft", "known_error": "In our r²SCAN tests, work functions were 0.2 eV too low on average and up to 0.7 (37 faces of 16 crystals), and five elements' mean surface energies within 21% of measurement; compounds' are untested."}, "notes": ["The surface stress is rough: in our test on one face of a metal, it went from 0.8 to 1.9 N/m with the mesh and the thickness.", "The cut leaves half of one plane on each side, and a face that ends in a whole plane can have very different values.", "The cut breaks 32.5 Nb–Nb (2.56 to 3.16 Å), 13.0 Nb–Pd (2.89 Å) and 13.0 Nb–Rh (2.88 Å) bonds per nm², for the two new faces together.", "The slab is bare and stoichiometric. A learned potential (PET-OMat) chose its cut and starting positions, from which r²SCAN relaxed it. A reconstruction may have been missed, and no other thickness was tried."], "structure": {"cell": {"a": 5.16}, "sites": [["Nb", "6f", 0.2482, 0, 0.5], ["Rh", "1a", 0, 0, 0], ["Pd", "1b", 0.5, 0.5, 0.5]], "relaxed_in": "r²SCAN", "starting_structure": "a calculated one from the Materials Project", "slab": {"atoms": 64, "thickness_A": 11.9, "surface_cell": {"a": 7.3, "b": 12.64, "gamma": 90.0}}}, "values": {"surface_energy_J_per_m2": 2.55, "work_function_eV": 3.79, "tensile_surface_stress_averaged_over_directions_N_per_m": 2.7, "outer_atoms_move_out_from_slab_middle_A": {"Pd": -0.32}}, "ground_state": {"method": "r²SCAN", "program": "dft", "energy_above_hull_meV_per_atom": 14, "magnetic_order": "none"}, "notes_on_the_results": {"notes": ["Another cut of this face gives 2.55 J/m², as the mean of its two sides."]}, "run_times": {"this_property": ["The learned potential PET-OMat, first guess at the structure, which DFT may not use (8 atoms): 7 s on 4 vCPUs (AMD EPYC).", "The learned potential PET-OMat, screening and relaxations of candidate slabs, 3 runs (at most 112 atoms): from 40 s (1 face) to 2.6 min (9 faces) on 16 vCPUs (AMD EPYC), summing to 4.3 min.", "r²SCAN relaxation in a fixed cell, 7 runs (cell with vacuum): from 28 s (24 atoms, 35 k-points, 6 steps) to 7.5 min (64 atoms, 15 k-points, 7 steps) on 16 vCPUs, summing to 13 min.", "r²SCAN single point, 9 runs: from 23 s (32 atoms, 64 k-points, cell with vacuum) to 2.0 min (64 atoms, 40 k-points, cell with vacuum) on 16 vCPUs, summing to 7.8 min.", "r²SCAN single point, 3 runs (8 atoms): from 56 s (1,573 k-points) to 2.2 min (1,408 k-points) on 4 vCPUs (Intel Xeon), summing to 4.8 min.", "Together these used 6.9 vCPU-hours.", "These runs were for 7 cuts of its faces together."]}}